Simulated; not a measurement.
{"formula": "SrGeMoO5", "space_group": "C2/c", "property": "relaxed structure and formation energy", "method": {"name": "r²SCAN+U (U = 2.7 eV on Mo)", "program": "dft", "known_error": "On oxides and halides with a U in our tests, it missed measured formation enthalpies by 0.03 eV per atom and volumes by 1% on average. Its competing phases and elements may have used any of our builds. Put on one zero, their energies agreed within 0.13 meV per atom in nine of ten, but about one magnetic run in fifty ended in another state."}, "notes": ["The hull is built from a list of measured and predicted phases of these elements, in the same method. Most of those were relaxed by a learned potential and then loosely by DFT, which in a few left the potential's cell as it was.", "The energies of the metals with a U, and of O₂, F₂ and Cl₂, each have a shift that is fitted to measured formation enthalpies.", "A label such as O1 counts that element's sites, in the structure's order.", "Our list of phases has no other structure of this formula, so none was compared.", "Its gap is called direct or indirect in the zone of the magnetic cell, which is twice as large as the crystal's primitive cell and folds its bands.", "The gap in r²SCAN+U may be too narrow, but a U on Mo or W can also open a gap in a crystal that is really a metal.", "r²SCAN+U can choose the wrong magnetic order, or give one to a crystal that really has none."], "caution": "Some of these results are doubtful; see the notes after them.", "values": {"formation_energy_eV_per_atom": -2.418, "energy_above_hull_meV_per_atom": 0, "band_gap_eV": 1.02, "gap_is_direct": false, "least_direct_gap_eV": 1.06, "density_g_per_cm3": 5.19, "volume_Å3_per_atom": 13.44, "magnetic_order": "antiferromagnetic", "kind_of_order_is_decided_in_this_method": true, "net_moment_μB_per_formula_unit": 0.0, "dimensions_of_bonding": 3, "is_polar": false, "nearest_neighbours_Å": {"Ge–O": 1.76, "Mo–O": 1.92, "Sr–O": 2.52}, "neighbours": {"Sr": "9 O (7 at 2.52 to 2.69 and 2 at 3.36 Å) and 1 Ge at 3.28 Å [2 more O at 3.78 Å]", "Ge": "4 O at 1.76 Å [GeO₄ tetrahedron, angles 102 to 114°]", "Mo": "6 O (2 at 1.92, 2 at 2.08 and 2 at 2.12 Å) [MoO₆ octahedron, uneven bonds]", "O1": "2 Mo at 1.92 Å (146° apart) and 1 Sr at 2.52 Å", "O2": "1 Ge at 1.76 Å, 1 Mo at 2.12 Å (Ge–O–Mo 125°) and 2 Sr at 2.54 and 2.69 Å", "O3": "1 Ge at 1.76 Å, 1 Mo at 2.08 Å (Ge–O–Mo 141°) and 2 Sr at 2.57 and 3.36 Å"}, "shortest_distances_of_other_pairs_Å": {"Ge–Mo": 3.44, "Sr–Mo": 3.54, "Mo–Mo": 3.68}, "lowest_mixture_of_other_formulas": [{"formula": "SrGeO3", "space_group": "P-1", "share_of_atoms": 0.625, "formation_energy_eV_per_atom": -2.61, "structure_is_from": "the Materials Project"}, {"formula": "MoO2", "space_group": "P4_2/mnm", "share_of_atoms": 0.375, "formation_energy_eV_per_atom": -2.052, "structure_is_from": "the Materials Project"}], "energy_above_that_mixture_meV_per_atom": -17}, "structure": {"cell": {"a": 6.908, "b": 9.26, "c": 7.365, "beta": 114.06}, "sites": [["Sr", "4e", 0, 0.3316, 0.25], ["Ge", "4e", 0, 0.6861, 0.25], ["Mo", "4a", 0, 0, 0], ["O", "4e", 0, 0.0599, 0.25], ["O", "8f", 0.1027, 0.2111, 0.609], ["O", "8f", 0.188, 0.4335, 0.9153]], "relaxed_in": "r²SCAN+U (U = 2.7 eV on Mo)", "before_relaxation": {"source": "a calculated one from the Alexandria database", "space_group": "C2/c", "cell": {"a": 7.026, "b": 9.385, "c": 7.506, "beta": 114.53}, "sites": [["Sr", "4e", 0, 0.3295, 0.25], ["Ge", "4e", 0, 0.6851, 0.25], ["Mo", "4a", 0, 0, 0], ["O", "4e", 0, 0.0643, 0.25], ["O", "8f", 0.1008, 0.2126, 0.6089], ["O", "8f", 0.1881, 0.4366, 0.9109]]}}, "notes_on_the_results": {"notes": ["DFT reaches this structure both by itself and after a learned potential has taken the relaxation's first steps. No distortion of lower symmetry was looked for, except any that an order of spins or orbitals brings, so the crystal may be unstable against one.", "In a separate calculation of its elastic constants at 0 K, a strain lowered the structure's energy, so it came out mechanically unstable. These values are for it undistorted.", "Through its 9 O, Sr shares edges with 4 Sr, 3 Ge and 4 Mo, and corners with 2 Ge and 2 Mo. Through its 4 O, Ge shares edges with 3 Sr, and corners with 2 Sr and 4 Mo. Through its 6 O, Mo shares edges with 4 Sr, and corners with 2 Sr, 4 Ge and 2 Mo (Mo–O–Mo 146°).", "The formation energy is relative to fcc Sr (ferromagnetic in r²SCAN, unlike the real metal; the moments lower that metal by about 8 meV per Sr atom), diamond Ge, Mo's fitted energy and O₂'s fitted energy.", "Occupations of the d shells' natural orbitals, out of 1 for each spin, with U = 2.7 eV on Mo: Mo, majority 0.98, 0.91, 0.46, 0.35, 0.31 and minority 0.33, 0.28, 0.19, 0.16, 0.13.", "The electrons with a U may settle in several states, and this is the lowest that a search found in this cell."]}, "run_times": {"relaxation_and_ground_state": ["The learned potential PET-MAD, first guess at the structure, which DFT may not use (16 atoms): 15 s on 4 vCPUs (AMD EPYC).", "r²SCAN+U single point, 11 runs: from 11 s (16 atoms, 45 k-points, light settings) to 24 s (16 atoms, 45 k-points, spin-polarised) on 4 vCPUs (AMD EPYC), summing to 3.4 min.", "r²SCAN+U single point, 12 runs (spin-polarised): from 9 s (16 atoms, 45 k-points, light settings) to 48 s (32 atoms, 96 k-points) on 16 vCPUs (AMD EPYC), summing to 4.1 min.", "r²SCAN+U search for the lowest filling of the orbitals, 3 runs (spin-polarised, light settings): from 16 s (32 atoms, 8 k-points) to 1.7 min (16 atoms, 18 k-points) on 4 vCPUs (AMD EPYC), summing to 3.1 min.", "r²SCAN+U relaxation, 6 runs (spin-polarised): from 17 s (16 atoms, 45 k-points, 7 steps) to 47 s (32 atoms, 96 k-points, 4 steps) on 16 vCPUs (AMD EPYC), summing to 3.3 min.", "r²SCAN+U single point with band energies, 2 runs (32 atoms, 96 k-points, spin-polarised): 42 s (bands at 37 k-points) and 54 s (bands at 71 k-points) on 16 vCPUs (AMD EPYC).", "Together these used 2.8 vCPU-hours."]}}